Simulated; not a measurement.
{"step": "PhEt* + O* → cyclo[C(CHCH3)CHCHCHCHCH]* + OH*", "abbreviations": {"PhEt": "ethylbenzene, C8H10"}, "face": "Ru(10-11)", "about": "Part of a network of reactions for the thermal atomic layer deposition of Ru on itself. The slab was cut from the crystal at rev-vdW-DF2's lattice (a = 2.711, c = 4.276 Å), and is 6.5 Å thick, with its lowest 50% of atoms held. In rev-vdW-DF2 its surface energy is 10% above that of the lowest face that was tried, (0001). In rev-vdW-DF2's tests of this slab with Cl, CO and an adatom, a finer k-mesh than the energies' moved an energy of adsorption by up to 0.02 eV (1.0%), a wider cell (where the site was the same) by 0.008 eV (0.4%), and more held layers by 0.09 eV (4.8%), where the percentages are of those energies' mean size.", "method": "Plane-wave PAW DFT in our DFT code. rev-vdW-DF2 made the structures and vibrations, from starts that learned potentials proposed, and r²SCAN+rVV10, optB88-vdW and RPBE are single points on those structures. optB88-vdW is close kin to rev-vdW-DF2, so their agreement shows little, and RPBE has no dispersion, so it binds large fragments too weakly. A star marks what is adsorbed. Each fragment is alone in its cell on a clean face, where a film that grows is crowded and rough. Energies are electronic, with no zero-point energy unless they say so. The slab is Ru56, with its lowest 28 atoms held, in a cell of 0.93 nm² by 22.5 Å, with a dipole correction. Its k-mesh is 2×2 shifted for structures and 3×3 for energies, which are extrapolated from a Gaussian smearing of 0.2 eV. Each energy had a search for lower electronic states. rev-vdW-DF2's also tested for a magnet, and the other methods have spin only where it found one. Wavenumbers are with the slab held still, so by the reduced mass the stretch of a bond to one of its atoms is too low, by up to about half where that atom is much the lighter. Reactants and products are each at their lowest found, and apart, from runs that aren't among those timed here. Atoms count as bonded within 1.22 times the sum of their covalent radii plus 0.1 Å, and hollows of different stacking aren't told apart.", "search": "The learned potential PET-MAD began 18 scans and 40 guesses with the bonds half made, and refined the lowest, which it also tried at 24 other places. Another learned potential climbed from 32 copies of the lowest tops. DFT tried 4 of the lowest paths, and a lower one may exist. Moves between sites and conformers are taken to be faster than the step. One calculator jumped between all these structures, which is the likely cause of any warning on its trajectory's energy.", "known_errors": ["Against 15 barriers of small molecules on Ru, Rh, Ir and NiAl, derived from measurements (three are those of functionals that match molecular beams, one of them RPBE), the mean absolute error was 0.41 eV (46% of the mean size) in rev-vdW-DF2, 0.50 (55%) in r²SCAN+rVV10, 0.35 (39%) in optB88-vdW and 0.16 (18%) in RPBE. On average rev-vdW-DF2 put the 7 from the gas 0.56 eV (77%) too low, the 5 splittings on the surface 0.29 eV (31%) too low and the 3 recombinations 0.28 eV (22%) too high. In rev-vdW-DF2, 29 differences between them of over 0.2 eV (0.87 on average) were 58% off, and 86% had the right sign. So rev-vdW-DF2 missed our pass mark (0.2 eV and 25%, with differences under 50% off and 85% right in sign). RPBE met it. Trends between faces are barely tested. No measured case had a halogen, a precursor or a large ligand, or was on Mo or a silicide.", "A random 162 steps were searched again on PET-MAD alone, about three times as hard and from another seed. In rev-vdW-DF2 its top was over 0.1 eV lower (about 14% of a typical barrier) in 24, and that much higher in 11. Only 10 of the lower ones were converged saddles that lead to the products, and those were at most 0.5 eV lower.", "As a test of the program alone, VASP made r²SCAN+rVV10 single points on the same structures for 1099 steps of smaller fragments without spin. Its barriers differed from our DFT code's by a mean 0.004 eV (0.6% of their mean size), and by at most 0.03."], "outcome": "The top is a saddle that was converged on DFT's forces, with a negative curvature along its mode. DFT relaxations from its two sides gave the structures before and after it. Those could stop at 0.05 eV/Å, so either may be a shelf and no true minimum.", "top_above_the_reactants_eV": {"rev-vdW-DF2": 1.3, "r²SCAN+rVV10": 1.34, "optB88-vdW": 1.32, "RPBE": 1.43, "range": "0.13 eV, 10% of their mean size (0.04 eV without RPBE)"}, "reaction_energy_eV": {"rev-vdW-DF2": -0.04, "r²SCAN+rVV10": -0.09, "optB88-vdW": -0.08, "RPBE": 0.09, "range": "0.18 eV, of values near zero (0.05 eV without RPBE)", "signs": "differ, but only by RPBE's"}, "rates": {"about": "By transition-state theory, at kT/h over the highest in free energy of the top and the two sides, with no tunnelling, diffusion or count of equivalent paths. Where two fragments meet, a constant is per site, and is to be multiplied by both coverages. The adsorbate's atoms vibrate harmonically on a rigid slab, with imaginary modes and those under 50 cm⁻¹ raised to that, which understates the entropy of what is loosely bound.", "°C": [200, 300, 400], "forward": {"rev-vdW-DF2_zero_point_change_to_the_top_eV": -0.15, "rev-vdW-DF2_prefactor_over_the_top_at_300_°C_per_s": "1.0e+13", "log10_rate_constant_per_s": {"rev-vdW-DF2": [0.7, 2.9, 4.5], "r²SCAN+rVV10": [0.2, 2.5, 4.1], "optB88-vdW": [0.4, 2.7, 4.3], "RPBE": [-0.7, 1.7, 3.5], "range": [1.4, 1.2, 1.0], "range_without_RPBE": [0.5, 0.4, 0.4]}}, "backward": {"rev-vdW-DF2_zero_point_change_to_the_top_eV": -0.15, "rev-vdW-DF2_prefactor_over_the_top_at_300_°C_per_s": "8.9e+12", "log10_rate_constant_per_s": {"rev-vdW-DF2": [0.3, 2.5, 4.1], "r²SCAN+rVV10": [-0.7, 1.7, 3.4], "optB88-vdW": [-0.5, 1.9, 3.6], "RPBE": [0.2, 2.5, 4.0], "range": [1.0, 0.8, 0.7], "range_without_RPBE": [1.0, 0.8, 0.7]}}}, "in_rev-vdW-DF2": {"apart": {"PhEt*": "C to 1 Ru (×4); C to 2 Ru (×2)", "O*": "O to 3 Ru", "cyclo[C(CHCH3)CHCHCHCHCH]*": "C to 1 Ru (×6)", "OH*": "O to 3 Ru"}, "along_the_path": {"before": {"eV_against_the_top_on_the_structures_mesh": -0.74, "parting_C5–H7_Å": 1.18, "forming_H7–O19_Å": 2.22, "bonded": "C to 1 Ru (×5); H to 1 Ru; C to 2 Ru (×2); O to 3 Ru"}, "top": {"eV_against_the_top_on_the_structures_mesh": 0.0, "parting_C5–H7_Å": 1.48, "forming_H7–O19_Å": 1.28, "bonded": "C to 1 Ru (×6); C to 2 Ru; O to 3 Ru"}, "after": {"eV_against_the_top_on_the_structures_mesh": -0.68, "parting_C5–H7_Å": 3.01, "forming_H7–O19_Å": 0.97, "bonded": "C to 1 Ru (×7); O to 3 Ru"}}, "at_the_top": {"bonds_to_the_slab_Å": {"C5–Ru(s)": [2.33], "C8–Ru(s)": [2.16], "C9–Ru(s)": [2.23], "C11–Ru(s)": [2.43, 2.54], "C13–Ru(s)": [2.13], "C15–Ru(s)": [2.42], "C17–Ru(s)": [2.18], "O19–Ru(s)": [2.05, 2.07, 2.38]}, "own_bonds_Å": {"C1–C5": 1.52, "C5–C8": 1.46, "C8–C9": 1.47, "C9–C11": 1.44, "C11–C13": 1.46, "C13–C15": 1.45, "C8–C17": 1.46, "C15–C17": 1.43}, "bader_charge_e": -1.17, "bader_charges_e": {"C1": 0.03, "C5": -0.18, "C8": -0.09, "C9": -0.11, "C11": -0.15, "C13": -0.12, "C15": -0.1, "C17": -0.11, "O19": -0.95}, "work_function_eV": {"clean": 5.2, "with_it": 4.04}, "d_band_centre_of_the_bonded_atoms_when_clean_eV": -1.38, "largest_move_of_a_slab_atom_Å": 0.19, "wavenumbers_cm-1": "1455i 58 72 106 159 212 251 271 275 282 302 344 413 416 454 499 503 529 546 606 689 731 738 774 794 830 852 892 938 953 968 993 1040 1055 1085 1119 1175 1236 1247 1291 1326 1346 1356 1370 1373 1424 1431 1441 2865 2911 2946 2970 2987 3011 3046 3063 3075", "structure_Å": "C1 0.00 0.00 3.20; H2 -0.54 -0.77 2.62; H3 0.24 -0.41 4.19; H4 -0.69 0.85 3.34; C5 1.26 0.46 2.48; H6 1.74 1.32 2.97; H7 0.65 1.48 1.61; C8 2.26 -0.54 2.09; C9 3.66 -0.11 1.95; H10 3.91 0.87 2.36; C11 4.71 -1.08 1.84; H12 5.71 -0.78 2.21; C13 4.39 -2.51 1.86; H14 5.15 -3.18 2.27; C15 3.01 -2.92 1.99; H16 2.84 -3.95 2.31; C17 1.95 -1.97 2.15; H18 1.06 -2.28 2.70; O19 0.04 2.57 1.32; Ru(s) 1.53 0.19 0.18; Ru(s) 4.19 0.12 -0.21; Ru(s) 6.48 -1.19 0.02; Ru(s) 4.21 -2.62 -0.27; Ru(s) 1.54 -2.60 0.10; Ru(s) -0.69 4.17 -0.28; Ru(s) -0.70 1.52 -0.30; Ru(s) 1.56 2.88 -0.02"}}, "run_times": ["a search for a fragment's poses with the learned potential PET-MAD (74 atoms): 465 s on 16 vCPUs (AMD EPYC).", "a search for a step's saddles with the learned potential PET-MAD (75 atoms): 1,195 s on 16 vCPUs (AMD EPYC).", "rev-vdW-DF2 search for a saddle and its ends in our DFT code, with the learned potential PET-MAD choosing the steps, 2 runs (75 atoms): 572 to 1,599 s each on 16 vCPUs (Intel Xeon).", "rev-vdW-DF2 relaxation of a slab in our DFT code (56 atoms): 27 s on 16 vCPUs (AMD EPYC).", "rev-vdW-DF2 single point on a slab in our DFT code, with a search for lower electronic states, 3 runs (56 to 75 atoms): 19 to 246 s each on 16 vCPUs (AMD EPYC).", "r²SCAN+rVV10 single point on a slab in our DFT code, with a search for lower electronic states, 2 runs (56 to 75 atoms): 134 to 153 s each on 16 vCPUs (AMD EPYC).", "optB88-vdW single point on a slab in our DFT code, with a search for lower electronic states, 2 runs (56 to 75 atoms): 45 to 73 s each on 16 vCPUs (AMD EPYC, Intel Xeon).", "RPBE single point on a slab in our DFT code, with a search for lower electronic states, 2 runs (56 to 75 atoms): 46 to 65 s each on 16 vCPUs (AMD EPYC, Intel Xeon).", "searches for saddles and their ends with a learned potential, and not DFT (75 atoms): 18 s on one shared H100.", "rev-vdW-DF2 force constants of an adsorbate by finite differences in our DFT code, 4 runs (75 atoms): 307 to 701 s each on 16 vCPUs (AMD EPYC, Intel Xeon)."]}